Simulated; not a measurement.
{"property": "XPS core-level shifts at a defect", "host": "bulk 2H-MoS₂", "formula": "MoS2", "space_group": "P6_3/mmc", "defect": "Cl on a site of S next to Se on a site of S", "symbol": "Cl_S–Se_S(+1)", "charge": 1, "series": ["Core-level shifts of Cl in bulk 2H-MoS₂", "Core-level shifts of Se in bulk 2H-MoS₂", "Core-level shifts of the host's atoms around a guest on a site of S next to Se on a site of S in bulk 2H-MoS₂"], "method": "Every value is calculated by DFT, and not measured, in the plane-wave PAW program VASP 6.6.1. The cell has 120 sites, on the measured lattice (Physical Review B 65, 0921051, 2002), with one mean-value k-point, a cutoff of 320 eV and the PAW files Cl_GW, Mo_sv, S_GW and Se_GW. The start is the lowest state of this charge in an earlier search of many sites, shapes and spins, in r²SCAN and HSE06. Its relaxation is in the meta-GGA r²SCAN, as a closed shell. That state's bonds, charges and core levels are used to choose at most three atoms, within 5.5 Å of the defect. On that structure, r²SCAN, the screened hybrid HSE06 and the GGA PBEsol give each one's binding energy as the difference of two total energies (ΔSCF), without and with a whole core hole. Its electron leaves the cell, the valence electrons relax, and the atoms and the other core electrons are held. The hole has no spin, and there is no spin–orbit coupling. Such an energy holds a constant of the PAW file, so only its shift is given, from a reference in the same supercell. Our own code aligns each cell with the perfect one by its far atoms' core levels, and takes out the potential of a charged defect's images, as Kumagai and Oba's point charges (Phys. Rev. B 89, 195205) in the crystal's calculated static permittivity. Bader charges are from critic2, with the smooth valence density summed in the whole density's basins, so they can differ from all-electron ones. The warm-ups start from neutral atoms' density, which in a charged cell draws a harmless warning from VASP's mixer (BRMIX).", "definitions": "A positive shift is to a higher binding energy. It's that between two peaks of one sample, with one Fermi level, in the limit of few defects. A defect that moves the Fermi level also moves all the peaks together, which isn't counted. A charged defect's own potential is counted, with no screening by free carriers or by a nearby defect of the other sign. The initial-state part is from the Kohn–Sham core level in the ground state, and the screening part is the rest, which is negative where the electrons screen the hole better than at the reference. The final state is the one that an SCF with a closed shell reached, and there are no satellites, widths or intensities. Few atoms lie beside a dilute defect, so a shift doesn't show that its peak could be seen. A small v is a vacancy.", "lab_check": "This method missed its lab check, whose mark was a mean miss of 25%. On 36 shifts of a host's atom with one or two known bonds changed, r²SCAN's mean miss was 0.63 eV, or 56% of the measured shifts' mean size (59% in HSE06 and 52% in PBEsol). Of the 34 that were measured at 0.3 eV or more, it gave 33 the right sign and 1 almost no shift, but it gave the smaller shift of Si–H in silicon the wrong sign. All are lines of O, C, Si, Ge or As, so no metal's line was checked, and none was measured at a lone defect in a bulk crystal. They are of the same bond at a surface, at an interface or in a film, where its strain, screening and charge differ. Our shift was too large in 13 of the 14 where our defect was charged (mostly O–H), and too small in 15 of the 22 where it was neutral. On 6 shifts between two forms of a guest, mostly in heavily doped or implanted samples, r²SCAN's mean miss was 2.55 eV (89%), with every sign right. Most of that miss is from two shifts in SiO₂ between forms of opposite charge, which it made about 2.5 times too large.", "known_error": "In our tests in r²SCAN, a cell about twice as large moved 35 shifts at 16 charged defects by a mean 0.02 eV (1.5% of their mean size) and at most 0.08, and 12 shifts at 6 neutral ones by a mean 0.04 eV (6%) and at most 0.15, at a deep defect in silicon. A cutoff of 600 eV with harder PAW files for the light elements moved 20 shifts by a mean 0.01 eV (0.7%). Like atoms' core levels in the perfect cells differ by up to 0.04 eV, and mostly by under 0.01, so a shift of under 0.1 eV means little. Searching 61 defects again, with three times the random moves, found a lower state at 7 of their 183 stable charges (4%).", "notes": ["In our test on one pair of gas molecules, the frozen core of this PAW file for Mo made the Mo 3d shift 7% larger than all-electron ΔSCF's in PySCF."], "lines": [{"line": "Cl 2p", "atom": "Cl1", "which": "the defect's own Cl", "neighbours_in_r²SCAN": "3 Mo at 2.46 Å", "Bader_charge_in_r²SCAN_e": -0.5, "against": "the line of Cl_S(+1) in the same crystal", "shift_eV": {"r²SCAN": 0.04, "HSE06": 0.04, "PBEsol": 0.04}, "agreement_between_methods": "The three methods agree that it's within 0.1 eV of zero. They span 0.00 eV.", "parts_in_r²SCAN_eV": {"initial_state": 0.03, "screening": 0.01}, "alignment_and_images_included_in_r²SCAN_eV": 0.02, "reference_sites_in_r²SCAN": [{"neighbours": "3 Mo at 2.47 Å and 1 S at 3.15 Å", "Bader_charge_e": -0.49}]}, {"line": "Se 3d", "atom": "Se2", "which": "the defect's own Se", "neighbours_in_r²SCAN": "3 Mo at 2.52 Å and 6 S at 3.18 Å", "Bader_charge_in_r²SCAN_e": -0.4, "against": "the line of Se_S(0) in the same crystal", "shift_eV": {"r²SCAN": 0.47, "HSE06": 0.48, "PBEsol": 0.44}, "agreement_between_methods": "The three methods agree on the sign. They span 0.04 eV, or 9% of their mean size.", "parts_in_r²SCAN_eV": {"initial_state": 0.47, "screening": 0.0}, "alignment_and_images_included_in_r²SCAN_eV": 0.27, "reference_sites_in_r²SCAN": [{"neighbours": "3 Mo at 2.52 Å and 7 S at 3.19 to 3.23 Å", "Bader_charge_e": -0.41}]}, {"line": "Mo 3d", "atom": "Mo3", "which": "the Mo whose bonds the defect changes most, or one of several such, which is on or near a site of its own, 2.5 Å from the nearest part of the defect", "neighbours_in_r²SCAN": "4 S at 2.39 to 2.40 Å, 1 Cl at 2.46 Å and 1 Se at 2.52 Å", "Bader_charge_in_r²SCAN_e": 1.2, "against": "the line of Mo in the perfect crystal", "shift_eV": {"r²SCAN": 0.53, "HSE06": 0.55, "PBEsol": 0.51}, "agreement_between_methods": "The three methods agree on the sign. They span 0.04 eV, or 8% of their mean size.", "parts_in_r²SCAN_eV": {"initial_state": 0.58, "screening": -0.05}, "alignment_and_images_included_in_r²SCAN_eV": 0.27, "reference_sites_in_r²SCAN": [{"neighbours": "6 S at 2.40 Å", "Bader_charge_e": 1.24}]}], "structure_in_r²SCAN": {"shape": "One Cl lies on a 3-fold site of S, with 3 Mo at 2.46 Å. One Se lies on a 3-fold site of S, with 3 Mo at 2.52 Å and 6 S at 3.18 Å. Those two atoms are 3.28 Å apart.", "largest_force_eV_per_Å": 0.02, "triplet_above_the_closed_shell_at_this_structure_and_k_point_eV": 1.13, "nearest_and_most_shifted_atoms": {"columns": "atom, x, y and z (Å from the defect's middle), Bader charge (e), and initial-state shift (eV; Cl 2p, Mo 3d, S 2p and Se 3d) from its own site in the perfect crystal, or for one of the defect's own atoms from its reference", "rows": ["Cl1 0.000 -0.001 -1.637 -0.50 +0.03", "Se2 0.001 0.001 1.638 -0.40 +0.47", "Mo3 0.000 -1.875 -0.042 +1.20 +0.58", "Mo4 1.622 0.938 -0.043 +1.20 +0.58", "Mo5 -1.622 0.938 -0.042 +1.20 +0.58", "S6 3.179 0.018 1.517 -0.60 +0.46", "S7 -3.179 0.017 1.518 -0.60 +0.46", "S8 1.603 2.748 1.517 -0.60 +0.46", "S9 1.578 -2.761 1.517 -0.60 +0.46", "S10 -1.603 2.748 1.517 -0.60 +0.46", "S11 -1.577 -2.762 1.517 -0.60 +0.46", "S12 -3.185 0.001 -1.595 -0.61 +0.42", "S13 3.186 0.002 -1.596 -0.61 +0.42", "S14 1.593 -2.761 -1.595 -0.61 +0.42", "S15 1.594 2.760 -1.597 -0.61 +0.41", "S16 -1.595 2.760 -1.596 -0.61 +0.41"]}, "references": {"Cl_S(+1)": "One Cl lies on a 3-fold site of S, with 3 Mo at 2.47 Å and 1 S at 3.15 Å.", "Se_S(0)": "One Se lies on a 3-fold site of S, with 3 Mo at 2.52 Å and 7 S at 3.19 to 3.23 Å."}, "primitive_cell_Å": ["3.1690 0.0000 0.0000", "-1.5845 2.7444 0.0000", "0.0000 0.0000 12.3240"], "supercell_matrix": [[4, 0, 0], [0, -1, -1], [3, 5, 0]], "nearest_image_Å": 12.7}, "run_times": ["r²SCAN relaxation in VASP, with core levels and a triplet's single point, 3 runs (120 atoms): 391 to 896 s each on 16 vCPUs (AMD EPYC).", "r²SCAN relaxation of the perfect cell in VASP, with core levels (120 atoms): 196 s on 16 vCPUs (AMD EPYC).", "r²SCAN single point in VASP, and its Bader charges in critic2, 4 runs (120 atoms): 137 to 266 s each on 16 vCPUs (AMD EPYC, Intel Xeon).", "r²SCAN single points without a core hole and with each, in VASP, from a semilocal warm-up, 5 runs (120 atoms): 275 to 976 s each on 16 vCPUs (AMD EPYC, Intel Xeon).", "HSE06 single point without a core hole, in VASP, from a semilocal warm-up, 4 runs (120 atoms): 681 to 1,398 s each on 16 vCPUs (AMD EPYC).", "HSE06 single point with a core hole, in VASP, from a semilocal warm-up, 7 runs (120 atoms): 765 to 1,133 s each on 16 vCPUs (AMD EPYC).", "PBEsol single points without a core hole and with each, in VASP, from a semilocal warm-up, 5 runs (120 atoms): 154 to 498 s each on 16 vCPUs (AMD EPYC, Intel Xeon).", "PBEsol single point without a core hole, in VASP, from a semilocal warm-up (120 atoms): 152 s on 16 vCPUs (AMD EPYC)."]}